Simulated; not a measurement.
{"material": "amorphous Ge₂₄Te₇₆", "nominal_atomic_percent": {"Ge": 24.0, "Te": 76.0}, "how_its_cells_were_made": "A learned potential (a NEP) cooled 6 melts of about 100 atoms (starting temperature 1200 K) at 0.7 K/ps, under 0.3 GPa, and another, PET-MAD, annealed them. VASP, in r²SCAN+rVV10 without spin, then relaxed each glass's atoms and volume at 0 K. The melts were cooled under a load, which was chosen to bring six trial glasses near their measured densities. So fast a quench leaves more disorder than a real glass has, and the composition may really crystallise or unmix.", "cell": "Number 6 of 6. One cell's values scatter about the glass's.", "atoms_in_the_cell": {"Ge": 24, "Te": 76}, "structure": {"method": "A learned potential's quench, last relaxed in r²SCAN+rVV10 by our DFT code.", "cubic_cell_side_angstrom": 15.322, "positions_angstrom": {"Ge": [[7.7, 10.45, 14.02], [9.57, 4.4, 5.23], [3.93, 13.56, 6.8], [0.19, 8.21, 14.03], [4.23, 0.27, 10.11], [5.09, 15.19, 2.7], [11.84, 7.83, 6.05], [10.28, 7.34, 2.03], [12.0, 9.11, 2.73], [13.66, 0.09, 12.02], [12.7, 6.75, 8.12], [0.6, 0.23, 8.2], [7.07, 7.8, 11.86], [13.74, 5.27, 0.29], [4.18, 5.66, 1.55], [4.21, 9.43, 5.64], [11.37, 4.73, 12.63], [11.07, 1.63, 3.99], [7.18, 13.95, 0.15], [3.34, 14.41, 14.6], [3.61, 6.77, 13.55], [2.79, 12.25, 3.45], [12.75, 14.56, 6.59], [7.81, 14.62, 8.37]], "Te": [[7.6, 10.47, 11.46], [5.36, 0.57, 15.31], [7.25, 8.0, 14.64], [6.62, 6.21, 2.69], [0.96, 10.57, 4.04], [2.69, 9.93, 7.68], [11.82, 14.95, 9.04], [4.37, 8.18, 11.55], [11.17, 1.0, 12.15], [14.29, 4.72, 8.31], [1.81, 0.62, 2.4], [15.22, 4.55, 3.58], [10.4, 11.0, 3.7], [1.05, 5.87, 6.89], [4.07, 12.65, 12.82], [6.31, 13.96, 10.4], [7.88, 14.68, 2.52], [1.14, 5.93, 13.13], [14.56, 1.09, 6.1], [3.27, 0.85, 7.7], [2.88, 6.37, 9.02], [7.0, 10.82, 7.92], [12.55, 1.44, 1.83], [10.75, 10.15, 6.76], [13.35, 12.88, 11.53], [10.47, 6.33, 9.37], [5.13, 11.39, 4.16], [8.54, 2.49, 14.88], [9.27, 5.02, 14.14], [7.85, 1.35, 12.46], [11.7, 10.06, 9.5], [6.56, 2.05, 6.49], [2.13, 14.41, 4.75], [6.31, 8.32, 6.68], [8.98, 13.92, 13.59], [2.94, 7.63, 4.29], [12.57, 4.83, 2.56], [11.61, 7.21, 11.85], [5.21, 2.45, 3.61], [10.7, 14.57, 4.99], [2.34, 14.05, 11.05], [13.4, 10.51, 0.97], [13.4, 3.57, 13.72], [11.84, 3.26, 5.94], [0.37, 9.83, 12.02], [5.21, 5.97, 5.07], [5.03, 4.81, 14.4], [1.98, 13.03, 1.03], [6.46, 14.32, 6.09], [5.76, 11.73, 0.05], [12.98, 7.63, 14.66], [14.97, 1.59, 10.26], [2.44, 2.81, 4.13], [13.72, 12.67, 2.68], [7.59, 4.75, 6.92], [0.9, 4.89, 0.91], [14.06, 8.83, 8.89], [1.88, 1.18, 14.01], [9.86, 11.54, 14.94], [15.26, 12.21, 13.46], [14.73, 0.05, 14.48], [0.43, 12.93, 8.38], [1.06, 9.14, 1.03], [9.86, 13.04, 8.81], [4.52, 11.71, 9.01], [13.79, 8.31, 4.43], [14.04, 12.29, 6.31], [8.84, 2.83, 3.29], [8.4, 1.77, 8.64], [3.76, 8.23, 0.46], [9.69, 7.0, 4.7], [8.52, 9.46, 2.32], [11.14, 3.34, 10.46], [2.53, 3.97, 10.42], [11.83, 14.19, 1.21], [4.85, 2.55, 11.23]]}}, "density": {"method": "The volume that VASP's r²SCAN+rVV10 gave after the learned potential's quench.", "known_error": "It was about 4% under the measured density in 32 chalcogenide glasses and films.", "g_per_cm3": 5.28}, "thermal_conductivity": {"method": "Calculated by the harmonic theory of Allen and Feldman, in r²SCAN+rVV10 without spin, by our plane-wave PAW DFT code. That relaxed the cell's atoms again at its volume, to 0.003 eV/Å, and found its force constants by perturbation theory, at 300 eV and Γ. They were interpolated to 4×4×4 wavevectors. The long-ranged forces of the Born charges are left out in this cell, where the filled and empty levels at that k-point, which may be a defect's, lie within 0.5 eV, and the levels there are smeared by 0.05 eV. A mode's diffusivity sums its couplings to the others by the heat flux, and we gave that sum's delta function a Gaussian's standard deviation of 0.27 meV, which is four spacings of the lower half of the modes. The modes have Bose–Einstein statistics, and the structure is frozen at every temperature. Anharmonicity, the long free paths of sound waves, any electrons' heat and a film's interfaces are left out.", "known_error": "It usually reads low, and it failed its check on changes. For about 35 chalcogenide glasses and films at room temperature, it gave a median of about 0.75 of the measured value, and 0.6 to 1.15 for eight in ten. Most bulk selenides read about 0.7, as did Ge₂Sb₂Te₅, the best-measured film, while one laboratory's films and two Te-rich glasses mostly read high. It followed the changes among bulk Ge–Ga–Se glasses, but among like tellurides it did worse than assuming none. Other temperatures are unchecked, and many such glasses soften or crystallise below 600 K.", "at_300_k_w_per_m_k": 0.113, "along_x_y_and_z_at_300_k_w_per_m_k": [0.11, 0.121, 0.107], "by_temperature_w_per_m_k": {"100 K": 0.107, "150 K": 0.111, "200 K": 0.112, "250 K": 0.112, "300 K": 0.113, "400 K": 0.113, "500 K": 0.113, "600 K": 0.113}}, "run_times": ["r²SCAN+rVV10 relaxation, perturbation theory and Allen–Feldman sums in our DFT code (100 atoms): 3,497 s on 16 vCPUs (AMD EPYC)."]}